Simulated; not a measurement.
{"formula": "BaSnO3", "space_group": "Pm-3m", "property": "relaxed structure and ground state", "method": {"name": "r²SCAN", "program": "ABINIT 10.8.3", "in_general": "The crystal is relaxed with density functional theory in ABINIT, a plane-wave PAW code, using r²SCAN, a meta-GGA functional, with spin. DFT starts from a learned potential's guess (PET-MAD or PET-OMat) where that lies near the starting structure, and from the starting structure too where the guess goes far. A few collinear magnetic orders are tried wherever a moment survives, and the relaxation keeps the starting symmetry unless such an order lowers it. All this is at 0 K, for perfectly ordered crystals, without zero-point energy, spin–orbit coupling, a Hubbard U or long-range dispersion forces. ABINIT's PAW files are the JTH set, which was made with PBE.", "caveats": ["With this program's PAW files, the formation energies of some oxides, nitrides and fluorides lay 0.04 to 0.07 eV per atom from another program's in tests."]}, "values": {"volume_Å3_per_atom": 14.16, "density_g_per_cm3": 7.13, "formation_energy_eV_per_atom": -2.439, "band_gap_eV": 1.47, "least_direct_gap_eV": 1.97, "magnetic_order": "none"}, "structure": {"cell": {"a": 4.137}, "sites": [["Ba", "1a", 0, 0, 0], ["Sn", "1b", 0.5, 0.5, 0.5], ["O", "3c", 0, 0.5, 0.5]], "relaxed_in": "r²SCAN", "starting_structure": "a measured one from the Crystallography Open Database", "before_relaxation": {"space_group": "Pm-3m", "cell": {"a": 4.108}, "sites": [["Ba", "1a", 0, 0, 0], ["Sn", "1b", 0.5, 0.5, 0.5], ["O", "3c", 0, 0.5, 0.5]]}}, "measured": ["Measured at an unlisted temperature: a = 4.108 Å (Megaw, Proceedings of the Physical Society, London 58, 133, 1946; COD 1538370). Cells that old were often given in kX units, and so may be 0.2% too short. The relaxed volume is 2.1% larger."], "notes_on_the_results": {"notes": ["Relaxed BaSnO₃: space group Pm-3m, 5 atoms in the primitive cell, 14.16 Å³ per atom, 7.13 g/cm³", "Neighbours: Ba has 12 O at 2.93 Å [BaO₁₂ cuboctahedron]. Sn has 6 O at 2.07 Å [SnO₆ octahedron]. O has 2 Sn at 2.07 Å (180° apart) and 4 Ba at 2.93 Å. The shortest Ba–Sn distance is 3.58 Å.", "Formation energy: −2.439 eV per atom, from bcc Ba (space group Im-3m), grey Sn (space group Fd-3m) and O₂ molecules.", "Magnetism: no moments survive from a start with parallel spins.", "Band gap (r²SCAN): 1.47 eV, indirect, from R to Γ. The least direct gap is 1.97 eV, at Γ."]}, "run_times": {"this_calculation": ["ABINIT, r²SCAN single point, 2 runs (5 atoms): 37 s (7×7×7 k-mesh) and 45 s (5×5×5 k-mesh, spin-polarised, light settings) on 16 vCPUs (Intel Xeon).", "The learned potential PET-OMat, finite-difference Hessian to precondition DFT's relaxation (5 atoms): 8 s on 4 vCPUs (AMD EPYC).", "ABINIT, r²SCAN relaxation (5 atoms, 5×5×5 k-mesh, 2 steps): 45 s on 16 vCPUs (Intel Xeon).", "ABINIT, r²SCAN single point with band energies (5 atoms, 128 k-points, bands at 53 k-points): 50 s on 16 vCPUs (Intel Xeon).", "Together these used 48 vCPU-minutes."]}}